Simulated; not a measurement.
{"formula": "Ho4N2S3", "space_group": "C2/m", "property": "band gap", "method": {"name": "HSE06, without phonons or spin–orbit coupling", "program": "our DFT code", "known_error": "In our tests on six semiconductors with 4f electrons in the core, HSE06's gap was narrower than the measured one, mostly an edge of absorption, by 0.35 eV on average and by up to 0.6."}, "notes": ["Real 4f levels can lie within the gap, and absorb light below it.", "Coordinates of k are in the reciprocal axes of the conventional cell.", "The remaining notes are on the crystal's structure and ground state.", "Ho is calculated as trivalent, with its 4f electrons held in the core, so their moment and levels are left out. Its PAW file is pslibrary's, regenerated with an added f projector that was set by agreement with VASP."], "caution": "The crystal's structure or ground state is in some doubt; see the notes after the results.", "values": {"band_gap_eV": 2.3, "gap_type": "indirect", "valence_top_at": "zone-boundary point k = (1, 0, −0.5)", "conduction_bottom_at": "zone-boundary point k = (1, 0, 0)", "least_direct_gap_eV": 2.35, "least_direct_gap_at": "zone-boundary point k = (1, 0, −0.5)"}, "structure": {"cell": {"a": 12.815, "b": 3.794, "c": 9.781, "beta": 128.26}, "sites": [["Ho", "4i", 0.2399, 0, 0.3519], ["Ho", "4i", 0.4369, 0, 0.146], ["N", "4i", 0.3565, 0, 0.6384], ["S", "2a", 0, 0, 0], ["S", "4i", 0.173, 0, 0.7827]], "relaxed_in": "r²SCAN", "starting_structure": "a calculated one, made by putting other elements into a structure from the Materials Project or the Crystallography Open Database and relaxing it with the learned potential PET-OMat"}, "ground_state": {"method": "r²SCAN", "program": "our DFT code", "energy_above_hull_meV_per_atom": 0, "band_gap_eV": 1.71, "magnetic_order_without_4f_moments": "none"}, "notes_on_the_results": {"notes": ["The remaining notes are on the crystal's structure and ground state.", "Learned potentials relaxed some other structures of this formula and put them higher, and DFT didn't calculate them, so one may still be lower."]}, "run_times": {"this_property": ["Our DFT code, HSE06 single point with band energies (9 atoms, 60 k-points, bands at 3 k-points): 67 s on 16 vCPUs (Intel Xeon)."]}}